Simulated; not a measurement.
{"material": "amorphous Si₆₁Ti₃₀Nb₉ oxide", "family": "optical oxide films and glasses", "design": {"base": "Si", "second": "Nb", "second_percent": 9, "third": "Ti", "third_percent": 30, "fourth": null, "fourth_percent": 0}, "nominal_atomic_percent": {"Nb": 2.96, "O": 67.16, "Si": 20.03, "Ti": 9.85}, "method": "One cell of this glass, which learned potentials quenched from the melt and DFT then relaxed. One cell's values scatter about the glass's. Springs kept the hot anions from pairing. So fast a quench leaves more disorder than a real glass has, and the composition may really crystallise or unmix. VASP then calculated the cells in r²SCAN+rVV10 at one k-point, without spin. A learned potential proposes how the ions follow a strain or a field, and directions in which it slides are pinned. That can leave one cell's modulus a fifth too high. The moduli are Voigt's averages, an upper bound. Neighbours are counted within 1.32 times the cation's usual distance to its three nearest anions, and their means are over the cations. The mean bond length averages each kind of bond's median. The formation energy is from the elements' crystals and molecules, with no correction. The electrons' responses are plain r²SCAN's. The spectrum is of independent electrons on a finer mesh, with the empty bands raised by HSE06's shift. Tauc's line is fitted where α is 30,000 to 200,000 per cm, and no gap is given where it ends well below the cells' lowest transitions. The index is at 633 nm, from ε∞ in a finite field, with that spectrum's dispersion.", "check_against_measurements": {"summary": "Against measurements on dense films and bulk glasses of oxides and oxynitrides, this method's mean error, and its root-mean-square error in a change, were: density 1% low and 5% (45 cases); Young's modulus 18% low and 21% (29 cases); index 1% high and 3% (34 cases); dielectric constant κ 3% low and 37% (76 cases); Tauc gap 13% low and 23% (31 cases, and 1 with no value). Over amorphous materials of all sorts, they were 1% high and 2% for 50 bond lengths, and 1% high and 13% for 53 coordination numbers. No formation energy or thermal conductivity was compared.", "properties": {"density": {"bar": "met", "least_change_taken_as_resolved": "12%"}, "Young's modulus": {"bar": "missed, with an error in a change of 21% (23% among films), against a bar of 11% and 64% for predicting no change", "least_change_taken_as_resolved": "26%"}, "refractive index": {"bar": "missed, with an error in a change of 4.1% among films, against a bar of 3.5% and 19% for predicting no change", "least_change_taken_as_resolved": "7%"}, "dielectric constant κ": {"bar": "missed, with an error in a change of 37% (45% among films), against a bar of 15% and 90% for predicting no change", "least_change_taken_as_resolved": "57%"}, "Tauc gap": {"bar": "missed, with an error in a change of 23%, against a bar of 9% and 39% for predicting no change", "least_change_taken_as_resolved": "26%"}, "mean bond length": {"bar": "missed, with an error in a change of 2.7% among films, against a bar of 2% and 22% for predicting no change", "least_change_taken_as_resolved": "4%"}, "mean coordination number": {"bar": "missed, with an error in a change of 13% (15% among films), against a bar of 10% and 69% for predicting no change", "least_change_taken_as_resolved": "17%"}}}, "atoms_in_the_cell": {"Nb": 4, "O": 70, "Si": 20, "Ti": 10}, "density_g_per_cm3": 2.801, "youngs_modulus_gpa": 60.389, "mean_coordination": 4.294, "mean_bond_length_angstrom": 1.729, "formation_energy_ev_per_atom": -3.029, "bulk_modulus_gpa": 37.28, "shear_modulus_gpa": 24.548, "failures": [], "structure_from_the_learned_potential": {"cubic_cell_side_angstrom": 11.413, "positions_angstrom": {"Nb": [[10.537, 2.246, 5.146], [4.273, 3.727, 7.601], [1.432, 3.814, 6.314], [0.297, 8.165, 5.561]], "O": [[10.264, 7.889, 3.118], [5.803, 2.205, 10.788], [4.717, 8.612, 10.22], [10.324, 6.867, 5.717], [10.786, 10.038, 9.395], [6.877, 4.644, 11.017], [7.388, 8.207, 10.728], [3.498, 0.077, 10.272], [11.36, 0.448, 0.133], [9.243, 3.778, 1.134], [3.711, 6.874, 8.554], [8.129, 7.93, 6.457], [10.716, 2.829, 9.166], [1.931, 9.597, 8.898], [1.205, 6.931, 3.879], [2.468, 3.513, 8.419], [8.294, 9.634, 8.573], [8.856, 9.907, 3.993], [9.234, 1.165, 1.515], [0.486, 5.042, 7.493], [6.09, 8.867, 7.821], [0.386, 3.893, 4.833], [10.149, 10.124, 1.674], [2.979, 5.211, 6.47], [3.583, 4.786, 3.52], [9.079, 6.687, 0.542], [7.716, 3.077, 9.077], [8.023, 5.38, 5.731], [0.238, 7.562, 8.946], [5.229, 4.132, 9.149], [0.534, 9.587, 4.411], [11.316, 9.267, 7.029], [10.939, 5.215, 10.413], [4.641, 6.058, 10.915], [11.272, 5.668, 1.97], [6.519, 6.642, 1.261], [9.538, 0.611, 5.364], [5.287, 2.55, 3.33], [0.075, 2.56, 1.655], [1.872, 7.688, 6.428], [2.516, 7.501, 10.957], [3.884, 11.029, 7.776], [4.92, 2.045, 7.638], [7.298, 0.682, 3.995], [9.465, 2.984, 6.573], [5.099, 0.767, 5.233], [6.158, 4.943, 3.941], [7.522, 10.473, 6.131], [8.959, 10.98, 10.84], [5.54, 4.806, 6.532], [4.697, 0.118, 1.314], [8.006, 8.647, 1.9], [9.225, 0.61, 8.388], [0.527, 2.29, 6.84], [1.583, 0.721, 8.687], [2.971, 10.85, 3.303], [9.622, 2.801, 3.573], [6.871, 2.888, 5.369], [3.321, 7.395, 2.101], [2.191, 0.946, 1.419], [6.275, 10.903, 10.202], [5.125, 4.428, 1.512], [2.264, 0.061, 5.895], [1.486, 2.487, 10.831], [0.868, 8.053, 1.477], [4.077, 7.261, 4.991], [2.774, 9.758, 0.942], [9.286, 6.065, 7.983], [3.117, 2.724, 6.042], [0.436, 1.18, 4.182]], "Si": [[0.952, 1.621, 0.662], [7.735, 7.563, 0.739], [5.03, 4.138, 3.083], [8.904, 6.511, 6.474], [8.294, 11.142, 4.862], [5.775, 5.457, 0.466], [3.883, 7.234, 10.125], [6.688, 4.518, 5.421], [6.455, 3.456, 9.996], [2.744, 11.019, 8.913], [9.89, 2.572, 1.989], [9.326, 9.155, 2.663], [2.403, 8.205, 0.995], [9.326, 10.702, 9.283], [9.916, 11.371, 0.673], [0.414, 9.121, 8.598], [3.188, 11.117, 1.733], [6.145, 1.731, 4.46], [7.51, 9.236, 7.154], [0.173, 7.112, 2.578]], "Ti": [[5.082, 0.559, 10.999], [6.311, 9.2, 9.659], [3.826, 0.924, 6.461], [9.223, 2.422, 8.284], [3.117, 6.537, 3.669], [1.115, 2.406, 9.058], [3.466, 6.883, 6.732], [10.951, 5.905, 8.739], [1.527, 11.178, 4.365], [10.135, 5.258, 0.602]]}}, "structure_relaxed_by_dft": {"cubic_cell_side_angstrom": 11.45, "positions_angstrom": {"Nb": [[10.576, 2.244, 5.17], [4.28, 3.74, 7.629], [1.435, 3.824, 6.334], [0.289, 8.187, 5.568]], "O": [[10.314, 7.938, 3.135], [5.804, 2.206, 10.798], [4.733, 8.628, 10.246], [10.343, 6.895, 5.736], [10.817, 10.06, 9.419], [6.892, 4.642, 11.054], [7.42, 8.251, 10.755], [3.498, 0.071, 10.301], [11.396, 0.454, 0.121], [9.288, 3.797, 1.138], [3.707, 6.877, 8.589], [8.158, 7.957, 6.514], [10.75, 2.843, 9.188], [1.928, 9.638, 8.917], [1.202, 6.957, 3.893], [2.466, 3.519, 8.446], [8.317, 9.686, 8.601], [8.886, 9.956, 3.991], [9.286, 1.173, 1.522], [0.486, 5.041, 7.533], [6.108, 8.92, 7.846], [0.389, 3.914, 4.855], [10.189, 10.159, 1.671], [2.975, 5.223, 6.502], [3.607, 4.808, 3.552], [9.114, 6.707, 0.529], [7.74, 3.078, 9.108], [8.039, 5.403, 5.785], [0.252, 7.58, 8.981], [5.256, 4.149, 9.164], [0.543, 9.625, 4.436], [11.359, 9.279, 7.048], [10.998, 5.212, 10.442], [4.662, 6.068, 10.945], [11.305, 5.698, 1.965], [6.549, 6.669, 1.242], [9.571, 0.616, 5.377], [5.313, 2.574, 3.352], [0.085, 2.563, 1.658], [1.844, 7.674, 6.456], [2.533, 7.52, 11.002], [3.882, 11.075, 7.798], [4.927, 2.051, 7.674], [7.318, 0.695, 4.02], [9.498, 2.982, 6.602], [5.111, 0.793, 5.256], [6.193, 4.964, 3.961], [7.565, 10.506, 6.148], [8.996, 11.023, 10.873], [5.532, 4.81, 6.539], [4.707, 0.12, 1.306], [8.054, 8.668, 1.894], [9.283, 0.617, 8.419], [0.525, 2.288, 6.834], [1.593, 0.741, 8.696], [2.987, 10.887, 3.312], [9.674, 2.808, 3.586], [6.893, 2.906, 5.396], [3.332, 7.42, 2.119], [2.187, 0.926, 1.415], [6.287, 10.937, 10.239], [5.149, 4.463, 1.532], [2.268, 0.082, 5.907], [1.499, 2.489, 10.866], [0.879, 8.079, 1.485], [4.049, 7.28, 5.021], [2.791, 9.78, 0.949], [9.328, 6.082, 8.026], [3.134, 2.737, 6.07], [0.438, 1.183, 4.201]], "Si": [[0.956, 1.62, 0.66], [7.77, 7.591, 0.727], [5.056, 4.166, 3.103], [8.934, 6.537, 6.515], [8.322, 11.183, 4.874], [5.796, 5.474, 0.465], [3.896, 7.245, 10.16], [6.71, 4.537, 5.45], [6.471, 3.461, 10.021], [2.74, 11.061, 8.937], [9.935, 2.588, 2.0], [9.363, 9.196, 2.668], [2.417, 8.224, 1.004], [9.36, 10.738, 9.315], [9.953, 11.41, 0.672], [0.411, 9.143, 8.621], [3.198, 11.145, 1.734], [6.169, 1.749, 4.483], [7.538, 9.277, 7.184], [0.175, 7.14, 2.585]], "Ti": [[5.088, 0.555, 11.024], [6.322, 9.231, 9.689], [3.834, 0.94, 6.486], [9.255, 2.428, 8.312], [3.114, 6.556, 3.687], [1.115, 2.425, 9.1], [3.45, 6.899, 6.764], [10.997, 5.923, 8.776], [1.537, 11.219, 4.377], [10.175, 5.279, 0.593]]}}, "run_times": ["melt and quench on the learned potential PET-MAD-S 1.6, 6 runs (97 to 104 atoms): 6,606 to 7,004 s each on 4 vCPUs (AMD EPYC).", "r²SCAN+rVV10 relaxation in VASP, 6 runs (97 to 104 atoms): 339 to 2,390 s each on 16 vCPUs (AMD EPYC, Intel Xeon).", "r²SCAN response to a field in VASP, 4 runs (97 to 98 atoms): 1,166 to 3,237 s each on 16 vCPUs (AMD EPYC, Intel Xeon).", "r²SCAN+rVV10 force constants in VASP, 4 runs (97 to 98 atoms): 505 to 944 s each on 16 vCPUs (AMD EPYC, Intel Xeon).", "r²SCAN+rVV10 elastic constants in VASP, 6 runs (97 to 104 atoms): 794 to 1,417 s each on 16 vCPUs (AMD EPYC, Intel Xeon).", "HSE06 levels in VASP, 4 runs (97 to 98 atoms): 190 to 211 s each on 16 vCPUs (AMD EPYC, Intel Xeon).", "r²SCAN optical spectrum in VASP, 4 runs (97 to 98 atoms): 462 to 816 s each on 16 vCPUs (AMD EPYC, Intel Xeon).", "r²SCAN response to a field in VASP (again, by damped steps, as the Born charges had missed their sum rule), 2 runs (97 to 98 atoms): 2,424 to 2,597 s each on 16 vCPUs (AMD EPYC)."]}